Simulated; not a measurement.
{"formula": "La2Pd6Si", "space_group": "P-3m1", "property": "relaxed structure and formation energy", "method": {"name": "r²SCAN", "program": "dft", "known_error": "On alloys and other crystals with few anions or none in our tests, it missed measured formation enthalpies by 0.05 eV per atom and volumes by 1.5% on average. Its competing phases and elements may have used any of our builds. Put on one zero, their energies agreed within 0.13 meV per atom in nine of ten, but about one magnetic run in fifty ended in another state."}, "notes": ["A learned potential took the relaxation's first steps, and DFT finished it. No distortion of lower symmetry was looked for, except any that an order of spins or orbitals brings, so the crystal may be unstable against one.", "The hull is built from a list of measured and predicted phases of these elements, in the same method. Most of those were relaxed by a learned potential and then loosely by DFT, which in a few left the potential's cell as it was.", "In our tests the cohesive energies of 22 transition metals missed by 0.4 eV per atom on average, and a compound carries its elements' errors in proportion.", "The states at the Fermi level are averaged over about 0.1 eV.", "The formation energy is relative to double hcp La, fcc Pd (ferromagnetic in r²SCAN, unlike the real metal; the moments lower that metal by about 10 meV per Pd atom) and diamond Si."], "values": {"formation_energy_eV_per_atom": -0.856, "energy_above_hull_meV_per_atom": 43, "cohesive_energy_eV_per_atom": 4.98, "band_gap_eV": 0.0, "states_at_fermi_level_per_eV_per_atom": 0.58, "unenhanced_sommerfeld_coefficient_mJ_per_K2_per_mol_of_atoms": 1.36, "density_g_per_cm3": 9.31, "volume_Å3_per_atom": 18.71, "magnetic_order": "none", "dimensions_of_bonding": 3, "is_polar": false, "nearest_neighbours_Å": {"Pd–Si": 2.44, "La–Pd": 2.96}, "neighbours": {"La": "12 Pd (6 at 2.96, 3 at 3.30 and 3 at 3.40 Å), 3 Si at 3.51 Å and 3 La at 4.00 Å", "Pd": "1 Si at 2.44 Å, 6 Pd (2 at 2.84, 2 at 2.87 and 2 at 2.93 Å) and 4 La (2 at 2.96, 1 at 3.30 and 1 at 3.40 Å)", "Si": "6 Pd at 2.44 Å"}, "lowest_mixture_of_other_formulas": [{"formula": "La4Pd12Si", "space_group": "Im-3m", "share_of_atoms": 0.63, "formation_energy_eV_per_atom": -0.882, "structure_is_by_analogy": true}, {"formula": "LaPd3Si", "space_group": "P4mm", "share_of_atoms": 0.37, "formation_energy_eV_per_atom": -0.915, "structure_is_by_analogy": true}], "energy_above_that_mixture_meV_per_atom": 38}, "structure": {"cell": {"a": 5.77, "c": 5.839}, "sites": [["La", "2d", "1/3", "2/3", 0.1892], ["Pd", "6i", 0.169, 0.831, 0.6984], ["Si", "1a", 0, 0, 0]], "relaxed_in": "r²SCAN", "before_relaxation": {"source": "a calculated one from the Alexandria database", "space_group": "P-3m1", "cell": {"a": 5.808, "c": 5.875}, "sites": [["La", "2d", "1/3", "2/3", 0.1902], ["Pd", "6i", 0.1693, 0.8307, 0.6996], ["Si", "1a", 0, 0, 0]]}}, "notes_on_the_results": {"notes": ["The crystal lies 43 meV per atom above another structure of this formula, one built by analogy with a form of La₂Pd₆Be, in space group R-3m. That structure has a formation energy of −0.899 eV per atom and 18.7 Å³ per atom, and is listed with 9 atoms in its primitive cell. On its own mesh of k-points, that structure's gap is zero in r²SCAN.", "No lower state came from starting with parallel spins."]}, "run_times": {"relaxation_and_ground_state": ["The learned potential PET-MAD, first guess at the structure, which DFT may not use (9 atoms): 14 s on 4 vCPUs (AMD EPYC).", "r²SCAN single point, 5 runs (9 atoms): from 11 s (180 k-points, light settings) to 33 s (180 k-points, spin-polarised, light settings) on 4 vCPUs (Intel Xeon), summing to 1.9 min.", "r²SCAN relaxation (9 atoms, 336 k-points, 4 steps): 5 s on 16 vCPUs (AMD EPYC).", "r²SCAN single point with band energies (9 atoms, 336 k-points, bands at 189 k-points): 16 s on 16 vCPUs (Intel Xeon).", "Together these used 14 vCPU-minutes."]}}